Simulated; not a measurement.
{"formula": "Y2MgVO6", "space_group": "R-3", "property": "band gap", "method": {"name": "HSE06, without phonons or spin–orbit coupling", "program": "dft", "known_error": "In our tests on seven magnetic oxides of Ti or V, HSE06's gap was 0.9 to 2.2 eV wider than the measured one."}, "notes": ["The least direct gap is taken within one spin.", "HSE06's band edges were sought on its k-mesh, at points where the ground state's bands lie at or near their edges, and where its own levels pointed to a narrower gap. So a place that symmetry doesn't fix is usually taken from those bands, and is only rough.", "Excitations within a partly filled d shell can absorb light far below this gap.", "Coordinates of k are in the reciprocal axes of the conventional cell.", "The remaining notes are on the crystal's structure and ground state.", "r²SCAN+U can choose the wrong magnetic order, or give one to a crystal that really has none.", "A U can give moments to a compound with one d electron that really has none, as it does the metal SrVO₃, and VO₂, whose ions really pair."], "values": {"band_gap_eV": 2.78, "gap_type": "indirect", "valence_top_at": "near k = (0.7, −0.43, 0.5)", "conduction_bottom_at": "zone-boundary point k = (0.5, 0, 0.5)", "least_direct_gap_eV": 2.92, "least_direct_gap_at": "near k = (0.59, −0.21, 0.54)", "sizes_of_the_largest_moments_within_atomic_spheres_μB": {"V": 0.78}}, "structure": {"cell": {"a": 5.466, "c": 12.835}, "sites": [["Y", "6c", 0, 0, 0.2571], ["Mg", "3a", 0, 0, 0], ["V", "3b", 0, 0, 0.5], ["O", "18f", 0.0146, 0.4123, 0.2499]], "relaxed_in": "r²SCAN+U (U = 1 eV on V)", "starting_structure": "a guess, made by putting other elements into another crystal's structure, and relaxing or resizing it with learned potentials"}, "ground_state": {"method": "r²SCAN+U", "program": "dft", "energy_above_hull_meV_per_atom": 70, "band_gap_eV": 1.18, "magnetic_order": "ferromagnetic"}, "notes_on_the_results": {"notes": ["Both edges belong to the majority spin."]}, "run_times": {"this_property": ["HSE06 single point with band energies (10 atoms, 4×4×4 k-mesh, bands at 2 k-points, spin-polarised): 23 s on 16 vCPUs (AMD EPYC)."]}}